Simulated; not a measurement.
{"material": "amorphous SiO₂/largely crystalline HfO₂ with an oxide layer of 75% Ag and 25% B", "family": "dipole layers between amorphous silica and largely crystalline hafnia", "design": {"dopant": "B", "codopant": "Ag", "share": 75}, "added_cations_1e14_per_cm2": {"Ag": 5.44, "B": 1.81}, "method": "Learned potentials made this structure. NEP89 quenched the two films, and PET-MAD relaxed them, and then, with every mass set to 25 u, melted the middle of the stack at 5000 K, held it at 3200 K for 4.5 ps, cooled it to 1400 K in 9 ps and then to 100 K, and relaxed it. r²SCAN at 500 eV (PAW, Γ point, dipole correction) then relaxed it for up to 12 steps, towards 0.12 eV/Å. Atoms tagged 0 stayed where the potentials put them, and those tagged 2 moved as one body. The undoped stacks' and crystalline oxides' values were calculated beforehand in the DFT code, with the same PAW files. A threshold shift is the vacuum step of a blank, which is the same stack with a layer of HfO₂, less this stack's.", "check_against_measurements": "This method missed its check: for six elements, differences between mean shifts were 0.32 V off, where 0.25 was allowed and predicting no change gives 0.44. That supports a large change's direction, and not its size. The other quantities are unchecked. No measured shift was compared for Ag. No measured shift was compared for B.", "limits": "There is no silicon channel, gate metal or fixed charge, and the layer was put at the interface by hand. The potentials have no explicit long-range electrostatics. PET-MAD's energies favour large dipoles more than r²SCAN's do, so it probably exaggerates differences between layers. The slab's free faces can set its gap. The melt's height is fixed by an assumed volume for each oxide, which the added thickness mostly repeats.", "note": "This is one small glass. Its step scatters from glass to glass by 0.6 to 1.2 V, depending on the layer, so only the mean of many is a prediction. A state's shares are as the DFT code divides it among the atoms, and another division would give other shares.", "zero_of_the_shifts": "The blank only adds HfO₂ to HfO₂, which should shift nothing, yet its vacuum step lies 0.26 ± 0.05 V from that of the stack with no layer, for an unknown cause. So the zero of these shifts is unsure by about that much, and those from the blank were mostly more negative than the measured ones.", "threshold_shift_of_all_cells_V": {"mean": -0.777, "standard_error": 0.094, "cells": 124, "mean_from_the_stack_with_no_layer": -0.51}, "r2SCAN": {"vacuum_step_hafnia_less_silica_eV": -1.305, "slab_gap_eV": 2.155, "highest_filled_state_shares": {"O": 0.44, "Si": 0.02, "Hf": 0.01, "Ag": 0.53, "B": 0.0}, "lowest_empty_state_shares": {"O": 0.34, "Si": 0.03, "Hf": 0.0, "Ag": 0.62, "B": 0.0}, "threshold_shift_V": 0.215, "largest_force_left_eV_per_angstrom": 0.739, "dopants": {"Ag": {"effective_coordination_number": 2.57, "oxygen_bond_angstrom": 2.275, "share_of_its_oxygens_on_Si": 0.42, "share_of_its_oxygens_on_Hf": 0.58}, "B": {"effective_coordination_number": 2.9, "oxygen_bond_angstrom": 1.369, "share_of_its_oxygens_on_Si": 0.0, "share_of_its_oxygens_on_Hf": 1.0}}, "Si_O_Si_bridges": 44, "oxygens_on_one_Si": 8, "O_O_bonds": 0}, "structure_from_the_learned_potentials": {"cell_angstrom": [10.5, 10.5, 29.0], "elements": "O O O Si O O Si Si O O O O O O Si O O Si Si O O O Si O O Si Si Si Si O O O Si Si O O O O O O O O O Si O Si O O O O O O Si Si Si O Si O Si O Si O O Si O Si Si O O O O O O O Hf Hf O O O Hf O O O Hf O Hf Hf O O O O Hf O Hf O O Hf O Hf O Hf O O Hf O Hf O O O O O O Hf O O O O Hf Hf Hf O O O O O Hf O Hf O O O Hf Hf Hf O O Hf O Hf O O O O O O Ag Ag Ag O O O Ag O B O Ag Ag B", "tags": "01010100010011000111100111110000001010000111001100110011100000001111001121211112211112222111111121111222212212222111221122211112121121122122112111111111111111", "positions_angstrom": [[1.491, 1.993, 8.95], [9.888, 4.769, 9.901], [9.067, 2.102, 5.444], [4.568, 9.929, 12.953], [9.126, 8.83, 7.602], [2.877, 6.437, 12.394], [10.117, 4.784, 8.326], [3.852, 3.66, 6.613], [1.049, 8.034, 7.668], [5.117, 8.363, 10.344], [8.272, 7.332, 5.601], [5.706, 0.946, 8.171], [7.373, 2.184, 9.875], [0.378, 10.099, 9.213], [5.2, 6.271, 7.228], [8.322, 10.027, 5.406], [3.523, 3.583, 8.173], [0.718, 0.972, 9.977], [4.26, 5.685, 16.276], [3.767, 4.777, 15.119], [8.637, 8.869, 11.921], [2.605, 4.09, 5.701], [10.39, 8.672, 8.604], [3.758, 1.114, 9.684], [9.326, 6.281, 11.931], [8.471, 2.138, 11.119], [7.469, 9.989, 11.656], [8.71, 5.045, 11.038], [1.323, 4.971, 6.075], [8.034, 4.657, 5.798], [4.728, 7.453, 6.222], [4.507, 6.543, 8.675], [7.152, 0.854, 8.922], [3.943, 8.838, 6.518], [2.52, 7.84, 10.18], [4.949, 4.838, 6.523], [7.24, 5.419, 10.521], [9.481, 3.463, 7.622], [6.614, 1.457, 5.725], [8.233, 0.871, 7.703], [0.058, 4.29, 5.336], [7.329, 10.123, 9.988], [3.169, 6.032, 17.507], [3.938, 7.953, 9.375], [1.112, 4.947, 7.703], [1.286, 8.006, 6.056], [9.87, 1.666, 10.48], [3.168, 3.059, 10.839], [4.82, 10.1, 6.091], [6.773, 6.34, 7.489], [8.608, 3.59, 11.81], [9.918, 7.79, 9.878], [9.26, 3.594, 6.005], [5.319, 1.043, 6.581], [2.993, 2.518, 9.247], [1.719, 0.816, 11.28], [3.252, 1.392, 11.237], [9.29, 6.03, 7.686], [9.034, 8.709, 5.977], [0.013, 8.662, 5.328], [8.076, 6.075, 6.605], [2.578, 8.879, 5.667], [1.52, 6.485, 5.578], [8.101, 0.973, 6.08], [6.109, 9.626, 12.453], [2.383, 7.829, 11.815], [9.808, 7.786, 11.517], [0.766, 8.148, 12.16], [3.565, 8.89, 8.097], [4.25, 2.17, 6.185], [3.31, 9.05, 12.409], [7.961, 0.974, 12.13], [6.924, 5.339, 22.966], [5.38, 7.091, 19.117], [4.212, 5.576, 23.066], [4.699, 8.957, 19.44], [0.289, 1.71, 17.854], [5.679, 3.63, 19.636], [8.26, 7.243, 18.561], [4.329, 1.674, 23.105], [8.236, 0.225, 23.108], [1.992, 10.286, 16.151], [2.999, 8.895, 18.21], [4.275, 2.182, 19.006], [7.896, 8.283, 15.814], [6.994, 7.267, 22.279], [1.43, 3.532, 21.497], [5.29, 7.289, 23.499], [0.01, 3.457, 23.085], [8.82, 3.788, 19.453], [5.55, 5.311, 17.282], [9.116, 1.862, 18.966], [4.686, 1.045, 17.402], [1.529, 0.177, 18.132], [8.272, 1.301, 20.755], [7.593, 2.163, 17.708], [9.586, 9.047, 22.901], [0.375, 5.583, 17.932], [4.167, 5.167, 19.205], [9.468, 9.884, 14.955], [9.43, 5.657, 19.323], [8.052, 8.025, 23.672], [8.339, 6.149, 21.135], [9.202, 5.076, 22.659], [5.719, 1.923, 21.672], [0.559, 8.846, 15.598], [2.743, 2.083, 22.024], [4.922, 5.363, 21.251], [0.435, 10.127, 19.761], [2.358, 4.989, 22.503], [3.007, 10.466, 23.265], [8.511, 8.98, 21.19], [6.414, 3.845, 21.517], [0.309, 8.751, 17.582], [3.352, 9.349, 20.955], [3.742, 3.566, 17.817], [10.285, 6.736, 23.145], [4.202, 8.903, 22.735], [3.773, 9.029, 16.15], [6.584, 0.457, 17.448], [4.659, 3.624, 23.58], [5.52, 10.484, 23.226], [8.047, 3.263, 22.564], [5.61, 9.036, 17.459], [0.178, 7.317, 19.848], [9.388, 8.878, 19.308], [2.857, 3.808, 20.073], [9.413, 1.768, 22.442], [4.519, 9.864, 14.545], [0.234, 0.319, 23.053], [2.624, 6.56, 19.985], [6.512, 7.143, 17.315], [6.856, 0.083, 21.6], [1.651, 7.108, 18.303], [4.863, 7.21, 15.894], [2.905, 7.317, 22.961], [1.716, 0.187, 21.532], [5.848, 0.161, 19.617], [1.322, 6.794, 21.754], [5.827, 8.738, 21.332], [0.293, 1.908, 20.912], [0.102, 5.082, 21.049], [0.864, 8.763, 21.868], [7.264, 0.04, 15.639], [4.22, 0.958, 12.413], [1.964, 5.692, 14.279], [7.733, 4.077, 16.858], [1.531, 3.612, 17.458], [9.959, 7.137, 15.261], [2.258, 7.778, 15.663], [7.896, 6.052, 16.062], [5.413, 4.166, 10.407], [8.385, 10.326, 18.412], [8.679, 7.08, 15.644], [2.718, 0.958, 19.528], [5.072, 6.508, 11.88], [7.126, 7.596, 9.64], [8.225, 9.636, 15.418]]}, "structure_after_r2SCAN": {"cell_angstrom": [10.5, 10.5, 29.0], "elements": "O O O Si O O Si Si O O O O O O Si O O Si Si O O O Si O O Si Si Si Si O O O Si Si O O O O O O O O O Si O Si O O O O O O Si Si Si O Si O Si O Si O O Si O Si Si O O O O O O O Hf Hf O O O Hf O O O Hf O Hf Hf O O O O Hf O Hf O O Hf O Hf O Hf O O Hf O Hf O O O O O O Hf O O O O Hf Hf Hf O O O O O Hf O Hf O O O Hf Hf Hf O O Hf O Hf O O O O O O Ag Ag Ag O O O Ag O B O Ag Ag B", "tags": "01010100010011000111100111110000001010000111001100110011100000001111001121211112211112222111111121111222212212222111221122211112121121122122112111111111111111", "positions_angstrom": [[1.491, 1.993, 8.95], [10.015, 4.715, 9.914], [9.067, 2.102, 5.444], [4.752, 9.687, 12.766], [9.126, 8.83, 7.602], [2.723, 6.216, 12.495], [10.117, 4.784, 8.326], [3.852, 3.66, 6.613], [1.049, 8.034, 7.668], [4.995, 8.594, 10.303], [8.272, 7.332, 5.601], [5.706, 0.946, 8.171], [7.412, 2.161, 9.898], [0.388, 10.092, 9.198], [5.2, 6.271, 7.228], [8.322, 10.027, 5.406], [3.523, 3.583, 8.173], [0.752, 0.942, 9.972], [4.964, 5.69, 16.055], [4.414, 4.93, 14.798], [8.808, 8.871, 11.865], [2.605, 4.09, 5.701], [10.39, 8.672, 8.604], [3.715, 1.016, 9.499], [9.363, 6.246, 11.909], [8.516, 2.089, 11.135], [7.6, 9.921, 11.574], [8.835, 4.958, 11.033], [1.323, 4.971, 6.075], [8.034, 4.657, 5.798], [4.728, 7.453, 6.222], [4.507, 6.543, 8.675], [7.152, 0.854, 8.922], [3.943, 8.838, 6.518], [2.541, 7.659, 10.214], [4.949, 4.838, 6.523], [7.382, 5.199, 10.407], [9.481, 3.463, 7.622], [6.614, 1.457, 5.725], [8.233, 0.871, 7.703], [0.058, 4.29, 5.336], [7.4, 10.094, 9.934], [3.88, 5.897, 17.299], [3.909, 7.945, 9.364], [1.112, 4.947, 7.703], [1.286, 8.006, 6.056], [9.925, 1.625, 10.521], [3.327, 2.917, 10.818], [4.82, 10.1, 6.091], [6.773, 6.34, 7.489], [8.714, 3.529, 11.848], [10.005, 7.73, 9.855], [9.26, 3.594, 6.005], [5.319, 1.043, 6.581], [3.008, 2.482, 9.208], [1.799, 0.707, 11.23], [3.349, 1.214, 11.094], [9.29, 6.03, 7.686], [9.034, 8.709, 5.977], [0.013, 8.662, 5.328], [8.076, 6.075, 6.605], [2.578, 8.879, 5.667], [1.52, 6.485, 5.578], [8.101, 0.973, 6.08], [6.3, 9.373, 12.343], [2.422, 7.624, 11.846], [9.906, 7.732, 11.478], [0.846, 8.081, 12.153], [3.565, 8.89, 8.097], [4.25, 2.17, 6.185], [3.397, 8.786, 12.523], [7.995, 0.91, 12.12], [7.651, 5.269, 22.749], [6.09, 6.978, 18.898], [4.939, 5.506, 22.849], [5.422, 8.867, 19.261], [0.939, 1.643, 17.644], [6.345, 3.526, 19.434], [8.964, 7.156, 18.349], [5.056, 1.604, 22.888], [8.963, 0.155, 22.891], [2.654, 10.258, 15.975], [3.686, 8.854, 18.092], [4.937, 2.075, 18.794], [8.581, 8.177, 15.606], [7.721, 7.197, 22.063], [2.157, 3.462, 21.28], [6.018, 7.219, 23.282], [0.737, 3.387, 22.868], [9.492, 3.726, 19.242], [6.275, 5.24, 16.968], [9.773, 1.798, 18.757], [5.268, 0.79, 17.201], [2.172, 0.126, 17.952], [8.979, 1.245, 20.548], [8.239, 2.102, 17.48], [10.314, 8.977, 22.684], [1.086, 5.513, 17.706], [4.875, 5.073, 18.998], [10.123, 9.803, 14.788], [10.15, 5.587, 19.11], [8.78, 7.955, 23.456], [9.066, 6.08, 20.918], [9.929, 5.006, 22.443], [6.446, 1.853, 21.456], [1.284, 8.851, 15.358], [3.47, 2.013, 21.807], [5.649, 5.294, 21.034], [1.077, 10.088, 19.574], [3.085, 4.919, 22.286], [3.734, 10.396, 23.048], [9.238, 8.91, 20.974], [7.141, 3.775, 21.301], [0.963, 8.756, 17.362], [4.072, 9.283, 20.756], [4.498, 3.423, 17.542], [11.012, 6.666, 22.929], [4.929, 8.833, 22.518], [4.477, 9.056, 16.09], [7.252, 0.381, 17.246], [5.386, 3.554, 23.363], [6.247, 10.414, 23.009], [8.774, 3.194, 22.347], [6.352, 8.943, 17.308], [0.89, 7.26, 19.61], [10.088, 8.805, 19.067], [3.565, 3.707, 19.81], [10.14, 1.698, 22.225], [4.881, 9.803, 14.346], [0.961, 0.249, 22.836], [3.349, 6.481, 19.732], [7.235, 7.052, 17.111], [7.583, 0.014, 21.383], [2.369, 7.063, 18.022], [5.538, 7.218, 15.718], [3.632, 7.247, 22.744], [2.443, 0.117, 21.315], [6.508, 0.124, 19.42], [2.049, 6.724, 21.537], [6.554, 8.668, 21.115], [1.002, 1.864, 20.696], [0.833, 5.008, 20.816], [1.591, 8.693, 21.652], [7.899, -0.082, 15.445], [4.385, 0.668, 12.143], [2.161, 5.494, 14.644], [8.498, 3.95, 16.505], [2.241, 3.566, 17.219], [10.698, 7.072, 15.112], [2.892, 7.689, 15.798], [8.627, 5.956, 15.851], [5.445, 4.172, 10.641], [9.013, 10.255, 18.224], [9.407, 7.003, 15.463], [3.369, 0.888, 19.348], [4.904, 6.016, 12.844], [6.72, 7.248, 10.258], [8.882, 9.53, 15.232]]}, "run_times": ["melt and quench of 2 cells with the learned potential PET-MAD, 64 runs (158 atoms): 3,214 to 6,331 s each on 4 vCPUs (AMD EPYC, Intel Xeon).", "r²SCAN relaxation, 126 runs (158 atoms): 135 to 856 s each on 16 vCPUs (AMD EPYC, Intel Xeon).", "HSE06 single point, 4 runs (158 atoms): 378 to 540 s each on 16 vCPUs (AMD EPYC)."]}